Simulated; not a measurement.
{"formula": "Rb2CuVS4", "space_group": "Fddd", "property": "relaxed structure and ground state", "method": {"name": "LDA", "program": "dft", "in_general": "The crystal is relaxed with density functional theory in a plane-wave PAW code, using LDA, the local density approximation, with spin. DFT starts from a learned potential's guess (PET-MAD or PET-OMat) where that lies near the starting structure, and from the starting structure too where the guess goes far. A few collinear magnetic orders are tried wherever a moment survives, and the relaxation keeps the starting symmetry unless such an order lowers it. All this is at 0 K, for perfectly ordered crystals, without zero-point energy, spin–orbit coupling, a Hubbard U or long-range dispersion forces.", "caveats": ["Its PAW files were made for PBE, and in tests two programs' LDA formation energies typically differed by 0.01 eV per atom, and by 0.02 in oxides."]}, "values": {"volume_Å3_per_atom": 24.04, "density_g_per_cm3": 3.57, "formation_energy_eV_per_atom": -1.076, "band_gap_eV": 1.24, "least_direct_gap_eV": 1.57, "magnetic_order": "none"}, "structure": {"origin_choice": 2, "cell": {"a": 5.297, "b": 12.882, "c": 22.548}, "sites": [["Rb", "16g", 0.125, 0.125, 0.4461], ["Cu", "8a", 0.125, 0.125, 0.125], ["V", "8b", 0.125, 0.125, 0.625], ["S", "32h", 0.1099, 0.2784, 0.9296]], "relaxed_in": "LDA", "starting_structure": "a measured one from the Crystallography Open Database", "before_relaxation": {"space_group": "Fddd", "origin_choice": 2, "cell": {"a": 5.448, "b": 13.31, "c": 23.431}, "sites": [["Rb", "16g", 0.125, 0.125, 0.4469], ["Cu", "8a", 0.125, 0.125, 0.125], ["V", "8b", 0.125, 0.125, 0.625], ["S", "32h", 0.105, 0.2802, 0.9284]]}}, "measured": ["Measured at 293 K: a = 5.448 Å, b = 13.310 Å and c = 23.431 Å (Rumpf et al., European Journal of Solid State and Inorganic Chemistry 34, 1187, 1997; COD 4030899). The relaxed volume is 9.4% smaller. In the measured cell, the relaxed fractional coordinates put every atom within 0.05 Å of its measured place."], "notes_on_the_results": {"notes": ["Relaxed Rb₂CuVS₄: space group Fddd, 16 atoms in the primitive cell, 24.04 Å³ per atom, 3.57 g/cm³", "Neighbours: Rb has 8 S at 3.26 to 3.46 Å. Cu has 4 S at 2.24 Å and 2 V at 2.65 Å [CuS₄ tetrahedron, angles 103 to 113°]. V has 4 S at 2.15 Å and 2 Cu at 2.65 Å [VS₄ tetrahedron]. S has 1 V at 2.15 Å, 1 Cu at 2.24 Å (V–S–Cu 74°) and 4 Rb at 3.26 to 3.46 Å. The shortest Rb–Cu distance is 3.83 Å and Rb–V 3.83 Å.", "Formation energy: −1.076 eV per atom, from bcc Rb (space group Im-3m), fcc Cu (space group Fm-3m), bcc V (space group Im-3m) and orthorhombic S₈ (space group Fddd).", "Magnetism: no moments survive from a start with parallel spins.", "Band gap (LDA): 1.24 eV, indirect, from a point near k = (0.5, 0, 0.5) to a point near k = (0, 0, 0.72). The least direct gap is 1.57 eV, at a point near k = (0.47, 0, 0). Here k is in the reciprocal axes of the conventional cell."]}, "run_times": {"this_calculation": ["LDA single point, 2 runs (16 atoms): 9 s (20 k-points, spin-polarised) and 15 s (160 k-points) on 4 vCPUs (AMD EPYC).", "LDA relaxation (16 atoms, 20 k-points, 6 steps): 10 s on 4 vCPUs (AMD EPYC).", "LDA single point with band energies, 3 runs (16 atoms, 30 k-points): from 11 s (bands at 44 k-points) to 12 s (bands at 22 k-points) on 4 vCPUs (AMD EPYC), summing to 34 s.", "Together these used 4.5 vCPU-minutes."]}}